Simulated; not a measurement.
{"formula": "CsVO2(SeO3)", "space_group": "P2_1", "property": "effective masses", "method": {"name": "r²SCAN without spin–orbit coupling or phonons, as the bare bands' conductivity masses, averaged over each edge's carriers at 300 K", "program": "The DFT code and BoltzTraP2 26.3.1"}, "notes": ["A carrier's mass is the harmonic mean over directions.", "The distance to the next band is the least at one k-point, among the states within 0.1 eV of the edge.", "A density-of-states mass gives the effective density of states at 300 K, and can lie under the conductivity mass where a band isn't parabolic.", "Coordinates of k are in the reciprocal axes of the conventional cell.", "The remaining notes are on the crystal's structure and ground state.", "In a chromate or an alkali metal's vanadate, the gap in r²SCAN can be too wide, as four were by 15 to 23% in our tests."], "caution": "Some of these results are doubtful; see the notes after them.", "structure": {"cell": {"a": 7.916, "b": 7.909, "c": 9.495, "beta": 92.67}, "sites": [["Cs", "2a", 0.0924, 0, 0.1338], ["Cs", "2a", 0.3779, 0.2345, 0.6089], ["V", "2a", 0.0802, 0.5425, 0.2691], ["V", "2a", 0.4291, 0.6758, 0.7643], ["Se", "2a", 0.1191, 0.7435, 0.5533], ["Se", "2a", 0.3823, 0.4643, 0.0715], ["O", "2a", 0.0043, 0.1035, 0.5428], ["O", "2a", 0.0282, 0.3092, 0.334], ["O", "2a", 0.0668, 0.1341, 0.8275], ["O", "2a", 0.1872, 0.4048, 0.1267], ["O", "2a", 0.2233, 0.5982, 0.6616], ["O", "2a", 0.2422, 0.6715, 0.2896], ["O", "2a", 0.3301, 0.5034, 0.9002], ["O", "2a", 0.4189, 0.8626, 0.6876], ["O", "2a", 0.4224, 0.0715, 0.3083], ["O", "2a", 0.4727, 0.2658, 0.0587]], "relaxed_in": "r²SCAN", "starting_structure": "a calculated one from the Materials Project"}, "values": {"electron_mass_mₑ": 21, "electron_masses_by_direction_mₑ": {"at 19° from the normal to the bc plane": 15, "along b": 22, "at 19° from c": 32}, "electron_density_of_states_mass_mₑ": 9.8, "effective_density_of_conduction_states_at_300_K_per_cm3": 7.6e+20, "conduction_bottom_at": "zone-boundary point k = (0.5, 0, 0)", "distance_to_the_next_conduction_band_eV": 0.0, "hole_mass_mₑ": 21, "hole_masses_by_direction_mₑ": {"along b": 15, "at 19° from the normal to the ab plane": 23, "at 19° from a": 30}, "hole_density_of_states_mass_mₑ": 10, "effective_density_of_valence_states_at_300_K_per_cm3": 8.1e+20, "valence_top_at": "zone-boundary point k = (0.5, 0, −0.5)", "distance_to_the_next_valence_band_eV": 0.0}, "ground_state": {"method": "r²SCAN", "program": "dft", "energy_above_hull_meV_per_atom": 0, "magnetic_order": "none"}, "notes_on_the_results": {"on_the_method": {"known_error": "We have no test on bands as narrow as its electrons' and holes', whose masses depend strongly on the functional, and whose real carriers often hop as small polarons."}}, "run_times": {"this_property": ["r²SCAN single point with band energies, 4 runs (32 atoms, 3×3×3 k-mesh): from 25 s (bands at 33 k-points) to 2.1 min (bands at 320 k-points) on 16 vCPUs (AMD EPYC), summing to 5.9 min.", "BoltzTraP2, band interpolation and Boltzmann transport (32 atoms, 14 bands, 139 irreducible k-points): 4 s on 4 vCPUs (AMD EPYC).", "Together these used 95 vCPU-minutes."]}}